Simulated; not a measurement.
{"formula": "Ba3IrO6", "space_group": "P4/mnc", "property": "Bader charges", "method": {"name": "r²SCAN, with Bader's analysis of the density", "program": "our DFT code", "known_error": "In our tests on over 100 crystals, our DFT code's and VASP's mean charges of an element differed by 0.01 e in the median, and by about 0.3 e at most, in perchlorates, where our DFT code's match a calculation with all the electrons."}, "notes": ["Sites are numbered by element in the order of the structure's list, and are given only where an element's atoms differ by 0.05 e or more.", "A Bader charge is not an oxidation state: in a salt it's usually smaller, and in an alloy it also counts how the atoms share the space.", "Our own script averages the atoms' charges, and gives any maximum of the density on a bond between two like atoms of a non-metal or metalloid to those atoms.", "The values leave out spin–orbit coupling.", "The remaining notes are on the crystal's structure and ground state.", "The magnetic orders were compared without spin–orbit coupling, which is strong on Ir, and can change which is lowest.", "r²SCAN can choose the wrong magnetic order, or give one to a crystal that really has none."], "caution": "The crystal's structure or ground state is in some doubt; see the notes after the results.", "structure": {"cell": {"a": 6.134, "c": 8.931}, "sites": [["Ba", "2a", 0, 0, 0], ["Ba", "4d", 0, 0.5, 0.25], ["Ir", "2b", 0, 0, 0.5], ["O", "4e", 0, 0, 0.2821], ["O", "8h", 0.2229, 0.3521, 0]], "relaxed_in": "r²SCAN", "starting_structure": "a calculated one from the Alexandria database"}, "values": {"mean_charges_e": {"Ba": 1.58, "Ir": 2.3, "O": -1.17}, "charges_of_unlike_sites_e": {"Ba1": 1.53, "Ba2": 1.61}, "mean_basin_volumes_Å3": {"Ba": 23.8, "Ir": 10.5, "O": 14.4}}, "ground_state": {"method": "r²SCAN", "program": "our DFT code", "energy_above_hull_meV_per_atom": 17, "magnetic_order": "antiferromagnetic"}, "notes_on_the_results": {"notes": ["The remaining notes are on the crystal's structure and ground state.", "The crystal lies 17 meV per atom above another structure of this formula, one from OQMD in space group C2/m.", "Without a U, the gap in r²SCAN of a compound with moments on an open d shell can be several times too narrow."]}, "run_times": {"this_property": ["Our DFT code, r²SCAN single point with Bader charges (40 atoms, 54 k-points, spin-polarised): 36 s on 16 vCPUs (AMD EPYC)."]}}